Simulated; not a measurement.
{"formula": "La6Ge2PSe3", "space_group": "C2/m", "property": "relaxed structure and formation energy", "method": {"name": "r²SCAN+rVV10", "program": "dft"}, "notes": ["A learned potential took the relaxation's first steps, and DFT finished it. No distortion of lower symmetry was looked for, except any that an order of spins or orbitals brings, so the crystal may be unstable against one.", "The hull is built from a list of measured and predicted phases of these elements, in the same method. Most of those were relaxed by a learned potential and then loosely by DFT, which in a few left the potential's cell as it was.", "The states at the Fermi level are averaged over about 0.1 eV.", "A label such as La1 counts that element's sites, in the structure's order.", "Our list of phases has no other structure of this formula, so none was compared."], "structure": {"cell": {"a": 18.982, "b": 4.349, "c": 8.705, "beta": 103.41}, "sites": [["La", "4i", 0.1633, 0, 0.0882], ["La", "4i", 0.1687, 0, 0.5776], ["La", "4i", 0.4973, 0, 0.7589], ["Ge", "4i", 0.3346, 0, 0.6694], ["P", "2a", 0, 0, 0], ["Se", "2c", 0, 0, 0.5], ["Se", "4i", 0.3338, 0, 0.1663]], "relaxed_in": "r²SCAN+rVV10", "before_relaxation": {"source": "a calculated one from the Alexandria database", "space_group": "C2/m", "cell": {"a": 19.015, "b": 4.362, "c": 8.726, "beta": 103.38}, "sites": [["La", "4i", 0.163, 0, 0.0872], ["La", "4i", 0.1682, 0, 0.5779], ["La", "4i", 0.4977, 0, 0.7598], ["Ge", "4i", 0.3345, 0, 0.6692], ["P", "2a", 0, 0, 0], ["Se", "2c", 0, 0, 0.5], ["Se", "4i", 0.3337, 0, 0.1663]]}}, "values": {"formation_energy_eV_per_atom": -1.836, "energy_above_hull_meV_per_atom": 0, "cohesive_energy_eV_per_atom": 5.6, "band_gap_eV": 0.0, "states_at_fermi_level_per_eV_per_atom": 0.22, "unenhanced_sommerfeld_coefficient_mJ_per_K2_per_mol_of_atoms": 0.52, "density_g_per_cm3": 5.92, "volume_Å3_per_atom": 29.13, "magnetic_order": "none", "dimensions_of_bonding": 3, "is_polar": false, "nearest_neighbours_Å": {"La–Ge": 3.0, "La–P": 3.01, "La–Se": 3.11}, "neighbours": {"La1": "1 P at 3.02 Å, 2 Ge at 3.02 Å and 3 Se (2 at 3.11 and 1 at 3.15 Å) [LaPSe₃, with angles of 88, 89, 90 and 178°]", "La2": "3 Ge (2 at 3.05 and 1 at 3.06 Å) and 3 Se at 3.12 Å", "La3": "1 Ge at 3.00 Å, 2 P at 3.01 Å and 3 Se (1 at 3.12 and 2 at 3.14 Å)", "Ge": "6 La at 3.00 to 3.06 Å [octahedron]", "P": "6 La (4 at 3.01 and 2 at 3.02 Å) [PLa₆ octahedron]", "Se1 and Se2": "6 La at 3.11 to 3.15 Å [SeLa₆ octahedron]"}, "lowest_mixture_of_other_formulas": [{"formula": "La4GePSe2", "space_group": "P2/m", "share_of_atoms": 0.667, "formation_energy_eV_per_atom": -1.91, "structure_is_from": "Alexandria"}, {"formula": "La3GeSe2", "space_group": "Immm", "share_of_atoms": 0.25, "formation_energy_eV_per_atom": -1.928, "structure_is_from": "OQMD"}, {"formula": "LaGe", "space_group": "Cmcm", "share_of_atoms": 0.083, "formation_energy_eV_per_atom": -0.961, "structure_is_from": "the Materials Project"}], "energy_above_that_mixture_meV_per_atom": 0}, "notes_on_the_results": {"notes": ["Through its 1 P and 3 Se, La1 shares edges with 5 La, and corners with 10 La (La–P/Se–La 88 to 180°). Through its 3 Se, La2 shares edges with 3 La, and corners with 9 La (La–Se–La 88 to 180°). Through its 2 P and 3 Se, La3 shares edges with 8 La, and corners with 9 La (La–P/Se–La 88 to 180°). That count leaves out Ge.", "The formation energy is relative to double hcp La, diamond Ge, black P (measured enthalpies usually start from red P or else from white P, which lies higher) and trigonal Se.", "The relaxed crystal is itself among the listed phases, one from Alexandria.", "No lower state came from starting with parallel spins."], "on_the_method": {"known_error": "On compounds with a large volume per atom in our tests, it missed measured formation enthalpies by 0.06 eV per atom and volumes by 1.7% on average. Its competing phases and elements may have used any of our builds. Put on one zero, their energies agreed within 0.13 meV per atom in nine of ten, but about one magnetic run in fifty ended in another state."}}, "run_times": {"relaxation_and_ground_state": ["The learned potential PET-MAD, first guess at the structure, which DFT may not use (12 atoms): 15 s on 4 vCPUs (AMD EPYC).", "r²SCAN+rVV10 single point (12 atoms, 36 k-points, spin-polarised): 17 s on 4 vCPUs (AMD EPYC).", "r²SCAN+rVV10 single point, 4 runs (12 atoms): from 7 s (96 k-points, light settings) to 15 s (288 k-points) on 16 vCPUs (AMD EPYC), summing to 50 s.", "r²SCAN+rVV10 relaxation (12 atoms, 135 k-points, 5 steps): 16 s on 16 vCPUs (AMD EPYC).", "r²SCAN+rVV10 single point with band energies (12 atoms, 135 k-points, bands at 196 k-points): 20 s on 16 vCPUs (AMD EPYC).", "Together these used 25 vCPU-minutes."]}}